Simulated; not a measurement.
{"formula": "Ba4Ga3Si", "space_group": "Pmm2", "property": "relaxed structure and formation energy", "method": {"name": "r²SCAN", "program": "dft", "known_error": "On alloys and other crystals with few anions or none in our tests, it missed measured formation enthalpies by 0.05 eV per atom and volumes by 1.5% on average. Its competing phases and elements may have used any of our builds. Put on one zero, their energies agreed within 0.13 meV per atom in nine of ten, but about one magnetic run in fifty ended in another state."}, "notes": ["A learned potential took the relaxation's first steps, and DFT finished it. No distortion of lower symmetry was looked for, except any that an order of spins or orbitals brings, so the crystal may be unstable against one.", "The hull is built from a list of measured and predicted phases of these elements, in the same method. Most of those were relaxed by a learned potential and then loosely by DFT, which in a few left the potential's cell as it was.", "The states at the Fermi level are averaged over about 0.1 eV.", "A label such as Ba1 counts that element's sites, in the structure's order.", "The formation energy is relative to bcc Ba, α-Ga and diamond Si.", "Our list of phases has no other structure of this formula, so none was compared."], "caution": "Some of these results are doubtful; see the notes after them.", "structure": {"cell": {"a": 4.419, "b": 4.926, "c": 12.806}, "sites": [["Ba", "1a", 0, 0, 0], ["Ba", "1b", 0, 0.5, 0.4952], ["Ba", "1c", 0.5, 0, 0.2687], ["Ba", "1d", 0.5, 0.5, 0.7861], ["Ga", "1a", 0, 0, 0.6962], ["Ga", "1b", 0, 0.5, 0.1925], ["Ga", "1c", 0.5, 0, 0.5844], ["Si", "1d", 0.5, 0.5, 0.0766]], "relaxed_in": "r²SCAN", "before_relaxation": {"source": "a calculated one from the Alexandria database", "space_group": "Pmm2", "cell": {"a": 4.423, "b": 4.979, "c": 12.77}, "sites": [["Ba", "1a", 0, 0, 0], ["Ba", "1b", 0, 0.5, 0.4967], ["Ba", "1c", 0.5, 0, 0.2746], ["Ba", "1d", 0.5, 0.5, 0.7886], ["Ga", "1a", 0, 0, 0.6954], ["Ga", "1b", 0, 0.5, 0.1934], ["Ga", "1c", 0.5, 0, 0.5889], ["Si", "1d", 0.5, 0.5, 0.0787]]}}, "values": {"formation_energy_eV_per_atom": -0.473, "energy_above_hull_meV_per_atom": 35, "cohesive_energy_eV_per_atom": 3.14, "band_gap_eV": 0.0, "states_at_fermi_level_per_eV_per_atom": 0.4, "unenhanced_sommerfeld_coefficient_mJ_per_K2_per_mol_of_atoms": 0.95, "density_g_per_cm3": 4.69, "volume_Å3_per_atom": 34.84, "magnetic_order": "antiferromagnetic", "kind_of_order_is_decided_in_this_method": true, "net_moment_μB_per_formula_unit": 0.0, "dimensions_of_bonding": 3, "is_polar": true, "nearest_neighbours_Å": {"Ga–Ga": 2.63, "Ga–Si": 2.66, "Ba–Ga": 3.45, "Ba–Si": 3.45}, "neighbours": {"Ba1": "4 Si at 3.45 Å, 3 Ga (2 at 3.48 and 1 at 3.89 Å) and 8 Ba (2 at 4.09, 4 at 4.30 and 2 at 4.42 Å)", "Ba2": "7 Ga (4 at 3.50, 2 at 3.56 and 1 at 3.88 Å) and 8 Ba (2 at 4.33, 4 at 4.40 and 2 at 4.42 Å)", "Ba3": "5 Ga (4 at 3.45 and 1 at 4.04 Å), 2 Si at 3.48 Å and 8 Ba (2 at 4.09, 4 at 4.40 and 2 at 4.42 Å)", "Ba4": "6 Ga (4 at 3.50 and 2 at 3.57 Å), 1 Si at 3.72 Å and 8 Ba (4 at 4.30, 2 at 4.33 and 2 at 4.42 Å)", "Ga1": "2 Ga at 2.63 Å (114° apart) and 7 Ba (4 at 3.50, 2 at 3.56 and 1 at 3.89 Å)", "Ga2": "2 Si at 2.66 Å (112° apart) and 7 Ba (4 at 3.45, 2 at 3.48 and 1 at 3.88 Å)", "Ga3": "2 Ga at 2.63 Å (114° apart) and 7 Ba (4 at 3.50, 2 at 3.57 and 1 at 4.04 Å)", "Si": "2 Ga at 2.66 Å (112° apart) and 7 Ba (4 at 3.45, 2 at 3.48 and 1 at 3.72 Å)"}, "lowest_mixture_of_other_formulas": [{"formula": "Ba2Si", "space_group": "Pnma", "share_of_atoms": 0.375, "formation_energy_eV_per_atom": -0.448, "structure_is_from": "the Materials Project"}, {"formula": "Ba5Ga6", "space_group": "P6_3/mcm", "share_of_atoms": 0.344, "formation_energy_eV_per_atom": -0.515, "structure_is_from": "the Materials Project"}, {"formula": "BaGa2", "space_group": "P6/mmm", "share_of_atoms": 0.281, "formation_energy_eV_per_atom": -0.577, "structure_is_from": "the Materials Project"}], "energy_above_that_mixture_meV_per_atom": 35}, "notes_on_the_results": {"notes": ["The relaxed crystal is itself among the listed phases, one from Alexandria.", "Only some starts reach its moments, and DFT often gives such a metal moments that the real one lacks, so this one's may not be real."]}, "run_times": {"relaxation_and_ground_state": ["The learned potential PET-MAD, first guess at the structure, which DFT may not use (8 atoms): 16 s on 4 vCPUs (AMD EPYC).", "r²SCAN single point, 13 runs: from 8 s (8 atoms, 120 k-points, light settings) to 92 s (16 atoms, 72 k-points, spin-polarised, light settings) on 4 vCPUs, summing to 11 min.", "r²SCAN relaxation, 3 runs: from 38 s (8 atoms, 168 k-points, 5 steps) to 2.5 min (8 atoms, 168 k-points, spin-polarised, 6 steps) on 4 vCPUs (Intel Xeon 6975P-C), summing to 5.1 min.", "r²SCAN relaxation (16 atoms, 72 k-points, spin-polarised, 5 steps): 5 s on one H100 GPU.", "r²SCAN relaxation (16 atoms, 162 k-points, spin-polarised, 3 steps): 48 s on 16 vCPUs (AMD EPYC).", "r²SCAN single point with band energies (16 atoms, 162 k-points, bands at 138 k-points, spin-polarised): 3.7 min on 16 vCPUs (Intel Xeon).", "Together these used 2.3 vCPU-hours and 5 s of an H100."]}}